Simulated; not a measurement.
{"material": "amorphous SiO₂/largely crystalline HfO₂ with an oxide layer of 75% Ge and 25% Pr", "family": "dipole layers between amorphous silica and largely crystalline hafnia", "design": {"dopant": "Ge", "codopant": "Pr", "share": 25}, "added_cations_1e14_per_cm2": {"Ge": 5.44, "Pr": 1.81}, "method": "Learned potentials made this structure. NEP89 quenched the two films, and PET-MAD relaxed them, and then, with every mass set to 25 u, melted the middle of the stack at 5000 K, held it at 3200 K for 4.5 ps, cooled it to 1400 K in 9 ps and then to 100 K, and relaxed it. r²SCAN in our DFT code at 500 eV (PAW, Γ point, dipole correction) then relaxed it for up to 12 steps, towards 0.12 eV/Å. Atoms tagged 0 stayed where the potentials put them, and those tagged 2 moved as one body. The undoped stacks' and crystalline oxides' values were calculated beforehand in our DFT code, with the same PAW files. A threshold shift is the vacuum step of a blank, which is the same stack with a layer of HfO₂, less this stack's. The learned potential is poor for open 4f shells, so it melted La in place of Pr, and only the DFT relaxation tells the two apart. There Pr is trivalent, with its 4f electrons held in the core, so their levels are left out of the gap.", "check_against_measurements": "This method missed its check: for six elements, differences between mean shifts were 0.32 V off, where 0.25 was allowed and predicting no change gives 0.44. That supports a large change's direction, and not its size. The other quantities are unchecked. No measured shift was compared for Ge. No measured shift was compared for Pr.", "limits": "There is no silicon channel, gate metal or fixed charge, and the layer was put at the interface by hand. The potentials have no explicit long-range electrostatics. PET-MAD's energies favour large dipoles more than r²SCAN's do, so it probably exaggerates differences between layers. The slab's free faces can set its gap. The melt's height is fixed by an assumed volume for each oxide, which the added thickness mostly repeats.", "note": "This is one small glass. Its step scatters from glass to glass by 0.6 to 1.2 V, depending on the layer, so only the mean of many is a prediction. A state's shares are as our DFT code divides it among the atoms, and another division would give other shares.", "caution": "Some of these results are doubtful; see the notes after them.", "zero_of_the_shifts": "The blank only adds HfO₂ to HfO₂, which should shift nothing, yet its vacuum step lies 0.26 ± 0.05 V from that of the stack with no layer, for an unknown cause. So the zero of these shifts is unsure by about that much, and those from the blank were mostly more negative than the measured ones. This layer's mean shift is negative from the blank and positive from the stack with no layer, so the calculation doesn't show which way it moves a threshold.", "threshold_shift_of_all_cells_V": {"mean": -0.194, "standard_error": 0.071, "cells": 126, "mean_from_the_stack_with_no_layer": 0.079}, "r2SCAN": {"vacuum_step_hafnia_less_silica_eV": -2.083, "slab_gap_eV": 3.848, "highest_filled_state_shares": {"Si": 0.02, "O": 0.94, "Hf": 0.01, "Ge": 0.0, "Pr": 0.03}, "lowest_empty_state_shares": {"Si": 0.01, "O": 0.55, "Hf": 0.25, "Ge": 0.17, "Pr": 0.03}, "threshold_shift_V": 0.69, "largest_force_left_eV_per_angstrom": 0.101, "dopants": {"Ge": {"effective_coordination_number": 3.97, "oxygen_bond_angstrom": 1.765, "share_of_its_oxygens_on_Si": 0.14, "share_of_its_oxygens_on_Hf": 0.71}, "Pr": {"effective_coordination_number": 5.11, "oxygen_bond_angstrom": 2.395, "share_of_its_oxygens_on_Si": 0.17, "share_of_its_oxygens_on_Hf": 0.75}}, "Si_O_Si_bridges": 44, "oxygens_on_one_Si": 8, "O_O_bonds": 0}, "structure_from_the_learned_potentials": {"cell_angstrom": [10.5, 10.5, 29.0], "elements": "Si O O O O O O O O O Si Si O Si O O O O O Si O O Si Si Si O O Si O O O O O Si Si Si Si O O O Si O Si O O Si O Si O O O O O O O Si Si O O Si O Si Si O O Si O O O O O Si Hf Hf O Hf Hf O O O Hf O Hf O O O O O O O O O O O Hf Hf O O O O O O O O O O O Hf O O O Hf O Hf Hf O Hf O O Hf O Hf Hf O O Hf O O Hf O O Hf Hf O Hf O O O Hf O Hf O O Hf O Ge O O O O Pr Ge Pr Ge O O Ge O O O O Ge O O O Ge O", "tags": "01001000000011111010000110011010001111010101011010101011001001100001111011121212221222222221112211222112122112121211121212221112211121211112122111111111111111111111111", "positions_angstrom": [[1.001, 0.464, 6.139], [0.954, 9.409, 10.006], [0.733, 9.462, 5.512], [10.414, 1.648, 5.797], [2.816, 8.623, 12.034], [9.079, 9.995, 8.476], [3.467, 5.588, 7.351], [7.79, 6.24, 5.151], [2.524, 7.428, 5.526], [0.857, 7.606, 7.464], [3.625, 1.691, 6.602], [9.263, 5.832, 5.733], [9.579, 3.388, 11.259], [4.058, 9.277, 12.893], [8.608, 1.025, 12.128], [7.349, 3.981, 12.361], [6.023, 5.741, 13.585], [1.061, 4.887, 7.7], [1.814, 10.327, 15.414], [0.24, 6.236, 8.093], [2.949, 3.075, 7.089], [9.174, 3.035, 7.83], [0.988, 7.881, 5.861], [8.397, 4.503, 11.27], [3.941, 3.318, 10.627], [4.939, 6.402, 5.202], [7.831, 2.153, 5.773], [1.698, 3.924, 12.572], [0.069, 6.422, 9.662], [4.55, 7.909, 7.283], [4.988, 4.267, 11.422], [6.599, 3.22, 7.83], [0.977, 0.293, 7.744], [2.572, 4.368, 7.963], [9.132, 1.875, 10.875], [0.087, 10.426, 9.059], [0.06, 6.3, 11.273], [7.266, 9.122, 10.339], [10.41, 6.859, 5.141], [5.375, 8.681, 12.101], [3.802, 6.824, 6.318], [7.87, 2.154, 9.884], [9.294, 2.764, 6.207], [7.893, 4.712, 9.722], [5.089, 1.95, 5.935], [5.688, 8.696, 10.536], [4.68, 1.99, 10.005], [7.906, 3.385, 8.807], [0.926, 10.332, 12.522], [3.947, 0.714, 7.836], [2.793, 3.016, 11.747], [9.305, 6.053, 7.358], [10.325, 1.191, 10.041], [6.349, 5.993, 7.313], [3.109, 4.109, 9.462], [5.802, 4.334, 12.856], [7.565, 9.588, 8.806], [6.233, 4.165, 5.376], [0.427, 7.733, 11.889], [6.339, 5.727, 5.706], [6.504, 0.295, 8.581], [4.973, 0.645, 9.091], [1.293, 9.08, 11.588], [2.498, 0.951, 5.691], [7.126, 8.416, 7.787], [6.422, 2.822, 6.243], [9.533, 4.225, 5.481], [9.007, 5.942, 11.724], [5.566, 7.336, 9.626], [1.03, 5.061, 11.609], [4.645, 9.822, 9.966], [5.906, 7.376, 8.018], [2.003, 8.003, 19.644], [1.889, 1.024, 13.783], [10.414, 6.828, 19.07], [8.79, 6.941, 23.43], [10.232, 5.432, 17.548], [1.786, 8.195, 21.846], [3.459, 9.335, 20.125], [1.79, 0.22, 22.041], [3.539, 9.607, 22.33], [5.289, 8.195, 21.848], [8.839, 3.138, 19.809], [0.042, 5.791, 23.854], [3.539, 2.984, 23.801], [8.789, 5.468, 22.044], [0.039, 8.231, 23.803], [5.287, 2.944, 21.845], [7.035, 2.983, 23.8], [7.038, 8.233, 23.806], [3.54, 0.544, 23.854], [3.347, 3.914, 20.165], [4.561, 8.847, 14.406], [1.364, 3.699, 17.907], [3.539, 4.356, 22.33], [0.039, 9.606, 22.332], [5.306, 9.063, 18.168], [10.057, 0.425, 17.401], [0.04, 2.983, 23.799], [7.038, 0.544, 23.859], [1.79, 2.946, 21.845], [9.194, 3.706, 17.847], [0.101, 4.197, 20.195], [3.54, 5.793, 23.857], [3.529, 6.795, 19.523], [8.788, 8.195, 21.848], [5.291, 0.22, 22.04], [6.85, 10.412, 18.609], [7.788, 1.707, 18.876], [5.288, 5.47, 22.041], [4.048, 4.348, 16.487], [7.039, 9.606, 22.334], [2.31, 8.894, 17.747], [1.791, 6.94, 23.428], [3.76, 0.175, 18.091], [8.512, 2.358, 14.818], [8.983, 9.419, 16.293], [8.788, 0.219, 22.045], [3.702, 2.13, 17.618], [5.29, 1.691, 23.428], [4.864, 0.37, 16.182], [8.789, 1.691, 23.43], [5.288, 6.941, 23.43], [7.037, 5.794, 23.854], [0.041, 8.161, 16.363], [5.228, 7.846, 19.766], [7.064, 9.323, 20.288], [0.04, 0.544, 23.855], [1.79, 1.693, 23.428], [8.37, 8.922, 18.208], [10.255, 6.25, 14.038], [1.692, 2.909, 19.733], [7.038, 4.357, 22.33], [1.978, 0.901, 18.995], [0.04, 4.356, 22.329], [1.242, 5.2, 16.098], [7.187, 4.147, 20.22], [9.304, 10.24, 14.523], [8.173, 2.285, 16.754], [1.792, 5.471, 22.038], [4.748, 2.532, 15.676], [3.535, 8.234, 23.8], [8.788, 2.945, 21.846], [8.627, 7.764, 19.749], [0.167, 9.364, 20.004], [1.373, 6.1, 14.528], [10.345, 1.676, 19.972], [6.936, 6.806, 19.58], [6.381, 3.018, 16.791], [5.283, 3.2, 13.9], [7.995, 6.478, 14.36], [8.252, 0.935, 13.814], [5.28, 3.34, 19.09], [5.877, 9.769, 15.133], [8.768, 6.013, 16.523], [7.486, 0.374, 16.685], [0.288, 0.32, 18.97], [0.878, 2.729, 13.275], [3.63, 0.351, 13.081], [5.221, 0.925, 19.229], [7.184, 8.586, 15.471], [2.407, 3.788, 16.49], [2.626, 2.495, 15.271], [2.386, 4.928, 13.701], [6.555, 0.442, 13.988], [1.659, 8.739, 16.054], [2.322, 7.5, 15.003]]}, "structure_after_r2SCAN": {"cell_angstrom": [10.5, 10.5, 29.0], "elements": "Si O O O O O O O O O Si Si O Si O O O O O Si O O Si Si Si O O Si O O O O O Si Si Si Si O O O Si O Si O O Si O Si O O O O O O O Si Si O O Si O Si Si O O Si O O O O O Si Hf Hf O Hf Hf O O O Hf O Hf O O O O O O O O O O O Hf Hf O O O O O O O O O O O Hf O O O Hf O Hf Hf O Hf O O Hf O Hf Hf O O Hf O O Hf O O Hf Hf O Hf O O O Hf O Hf O O Hf O Ge O O O O Pr Ge Pr Ge O O Ge O O O O Ge O O O Ge O", "tags": "01001000000011111010000110011010001111010101011010101011001001100001111011121212221222222221112211222112122112121211121212221112211121211112122111111111111111111111111", "positions_angstrom": [[1.001, 0.464, 6.139], [0.921, 9.351, 9.985], [0.733, 9.462, 5.512], [10.414, 1.648, 5.797], [2.803, 8.557, 11.97], [9.079, 9.995, 8.476], [3.467, 5.588, 7.351], [7.79, 6.24, 5.151], [2.524, 7.428, 5.526], [0.857, 7.606, 7.464], [3.625, 1.691, 6.602], [9.263, 5.832, 5.733], [9.556, 3.339, 11.289], [4.028, 9.181, 12.859], [8.593, 0.925, 12.063], [7.323, 3.955, 12.367], [5.938, 5.618, 13.643], [1.061, 4.887, 7.7], [1.808, 10.176, 15.391], [0.24, 6.236, 8.093], [2.949, 3.075, 7.089], [9.174, 3.035, 7.83], [0.988, 7.881, 5.861], [8.379, 4.455, 11.276], [3.916, 3.271, 10.607], [4.939, 6.402, 5.202], [7.831, 2.153, 5.773], [1.68, 3.8, 12.529], [0.066, 6.384, 9.669], [4.55, 7.909, 7.283], [4.938, 4.211, 11.444], [6.599, 3.22, 7.83], [0.977, 0.293, 7.744], [2.572, 4.368, 7.963], [9.13, 1.834, 10.856], [0.088, 10.405, 9.05], [0.067, 6.217, 11.281], [7.261, 9.114, 10.336], [10.41, 6.859, 5.141], [5.362, 8.624, 12.077], [3.802, 6.824, 6.318], [7.875, 2.141, 9.871], [9.294, 2.764, 6.207], [7.883, 4.697, 9.737], [5.089, 1.95, 5.935], [5.684, 8.68, 10.519], [4.698, 1.979, 9.987], [7.906, 3.385, 8.807], [0.889, 10.233, 12.5], [3.947, 0.714, 7.836], [2.761, 2.888, 11.694], [9.305, 6.053, 7.358], [10.344, 1.175, 10.032], [6.349, 5.993, 7.313], [3.098, 4.098, 9.464], [5.757, 4.239, 12.865], [7.565, 9.588, 8.806], [6.233, 4.165, 5.376], [0.428, 7.65, 11.901], [6.339, 5.727, 5.706], [6.504, 0.295, 8.581], [4.975, 0.634, 9.082], [1.27, 8.995, 11.555], [2.498, 0.951, 5.691], [7.126, 8.416, 7.787], [6.422, 2.822, 6.243], [9.533, 4.225, 5.481], [9.002, 5.887, 11.731], [5.564, 7.32, 9.62], [1.041, 4.966, 11.575], [4.646, 9.815, 9.964], [5.906, 7.376, 8.018], [1.913, 7.687, 19.525], [1.853, 0.911, 13.746], [10.337, 6.521, 18.97], [8.688, 6.568, 23.322], [10.217, 5.097, 17.488], [1.684, 7.822, 21.738], [3.377, 8.992, 20.042], [1.688, -0.153, 21.933], [3.437, 9.234, 22.222], [5.187, 7.822, 21.74], [8.738, 2.809, 19.71], [-0.06, 5.418, 23.746], [3.437, 2.611, 23.693], [8.687, 5.095, 21.936], [-0.063, 7.858, 23.695], [5.186, 2.571, 21.737], [6.933, 2.61, 23.692], [6.936, 7.86, 23.698], [3.438, 0.171, 23.746], [3.249, 3.572, 20.065], [4.509, 8.696, 14.359], [1.25, 3.376, 17.805], [3.437, 3.983, 22.222], [-0.063, 9.233, 22.224], [5.204, 8.758, 18.05], [9.924, 0.193, 17.323], [-0.062, 2.61, 23.691], [6.936, 0.171, 23.751], [1.688, 2.573, 21.737], [9.102, 3.408, 17.774], [0.014, 3.862, 20.096], [3.438, 5.42, 23.749], [3.43, 6.482, 19.387], [8.686, 7.822, 21.74], [5.189, -0.154, 21.932], [6.75, 10.091, 18.496], [7.692, 1.367, 18.811], [5.186, 5.097, 21.933], [4.084, 4.073, 16.58], [6.937, 9.233, 22.226], [2.243, 8.623, 17.65], [1.689, 6.567, 23.32], [3.659, -0.115, 17.95], [8.458, 2.163, 14.774], [8.933, 9.171, 16.182], [8.686, -0.154, 21.937], [3.548, 1.842, 17.518], [5.188, 1.318, 23.32], [4.836, 0.148, 16.112], [8.687, 1.318, 23.322], [5.187, 6.568, 23.322], [6.936, 5.421, 23.746], [0.005, 7.969, 16.228], [5.126, 7.526, 19.636], [6.959, 8.987, 20.172], [-0.062, 0.17, 23.747], [1.688, 1.32, 23.32], [8.283, 8.623, 18.079], [10.304, 5.954, 13.966], [1.6, 2.573, 19.628], [6.936, 3.984, 22.222], [1.872, 0.565, 18.901], [-0.062, 3.983, 22.221], [1.33, 5.032, 16.123], [7.087, 3.812, 20.123], [9.275, 10.084, 14.461], [8.13, 1.972, 16.694], [1.69, 5.098, 21.93], [4.739, 2.283, 15.584], [3.433, 7.861, 23.692], [8.686, 2.572, 21.738], [8.526, 7.454, 19.613], [0.046, 9.04, 19.896], [1.4, 5.884, 14.513], [10.252, 1.351, 19.905], [6.838, 6.5, 19.428], [6.33, 2.692, 16.758], [5.294, 3.038, 13.862], [8.004, 6.241, 14.319], [8.221, 0.764, 13.734], [5.197, 2.981, 18.986], [5.876, 9.566, 15.054], [8.796, 5.724, 16.434], [7.383, 0.075, 16.575], [0.176, 0.008, 18.886], [0.841, 2.616, 13.235], [3.611, 0.255, 13.087], [5.112, 0.618, 19.107], [7.174, 8.338, 15.318], [2.431, 3.544, 16.503], [2.64, 2.362, 15.182], [2.426, 4.756, 13.655], [6.526, 0.268, 13.918], [1.621, 8.552, 15.941], [2.308, 7.338, 14.892]]}, "notes_on_the_results": {"known_limit": "Where our DFT code holds a lanthanide's 4f shell in the core, it uses pslibrary's PAW files with an added f projector. That projector was set by agreement with VASP, so a repeat in VASP isn't wholly independent. "}, "run_times": ["melt and quench of 2 cells with the learned potential PET-MAD, 64 runs (167 atoms): 2,354 to 7,652 s each on 4 vCPUs (AMD EPYC, Intel Xeon).", "r²SCAN relaxation in our DFT code, 128 runs (167 atoms): 115 to 1,089 s each on 16 vCPUs (AMD EPYC, Intel Xeon).", "HSE06 single point in our DFT code, 4 runs (167 atoms): 449 to 905 s each on 16 vCPUs (AMD EPYC, Intel Xeon)."]}